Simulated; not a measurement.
{"formula": "Zr4NbC5", "space_group": "I4/mmm", "property": "surface energy and work function", "of": {"face": "(1 1 0)", "termination": "Zr4NbC5, with Zr4NbC5 at 2.33 Å beneath it as cut"}, "method": {"name": "r²SCAN on a slab", "program": "dft", "known_error": "In our r²SCAN tests, work functions were 0.2 eV too low on average and up to 0.7 (37 faces of 16 crystals), and five elements' mean surface energies within 21% of measurement; compounds' are untested."}, "notes": ["The surface stress is rough: in our test on one face of a metal, it went from 0.8 to 1.9 N/m with the mesh and the thickness.", "The slab is bare and stoichiometric. A learned potential (PET-OMat) chose its cut and starting positions, from which r²SCAN relaxed it. A reconstruction may have been missed, and no other thickness was tried."], "values": {"surface_energy_J_per_m2": 1.57, "work_function_eV": 3.69, "tensile_surface_stress_averaged_over_directions_N_per_m": 2.7, "outer_atoms_move_out_from_slab_middle_A": {"Nb": -0.28, "C": {"least": -0.15, "greatest": 0.03}, "Zr": -0.06}}, "structure": {"cell": {"a": 3.3, "c": 23.276}, "sites": [["Zr", "4e", 0, 0, 0.1995], ["Zr", "4e", 0, 0, 0.4015], ["Nb", "2a", 0, 0, 0], ["C", "2b", 0, 0, 0.5], ["C", "4e", 0, 0, 0.0963], ["C", "4e", 0, 0, 0.3007]], "relaxed_in": "r²SCAN", "starting_structure": "a calculated one, made by putting other elements into a structure from the Materials Project or the Crystallography Open Database and relaxing it with the learned potential PET-OMat", "slab": {"atoms": 50, "thickness_A": 11.7, "surface_cell": {"a": 4.67, "b": 11.87, "gamma": 101.3}}}, "ground_state": {"method": "r²SCAN", "program": "dft", "energy_above_hull_meV_per_atom": 17, "magnetic_order": "none"}, "notes_on_the_results": {"notes": ["The cut breaks 25.8 Zr–Zr (3.30 to 3.31 Å), 14.7 Zr–C (2.33 Å), 7.4 Zr–Nb (3.27 Å), 3.7 Nb–C (2.33 Å) and 3.7 Nb–Nb (3.30 Å) bonds per nm², for the two new faces together."]}, "run_times": {"this_property": ["The learned potential PET-OMat, first guess at the structure, which DFT may not use (10 atoms): 13 s on 4 vCPUs (AMD EPYC).", "The learned potential PET-OMat, screening and relaxations of candidate slabs, 3 runs (at most 112 atoms): from 32 s (1 face) to 1.8 min (14 faces) on 16 vCPUs (AMD EPYC), summing to 3.3 min.", "r²SCAN relaxation in a fixed cell (50 atoms, 32 k-points, cell with vacuum, 5 steps): 36 s on 16 vCPUs (AMD EPYC).", "r²SCAN relaxation in a fixed cell (10 atoms, 121 k-points, cell with vacuum, 5 steps): 6 s on 4 vCPUs (AMD EPYC 9R45).", "r²SCAN single point, 2 runs: 30 s (10 atoms, 1,680 k-points) and 34 s (50 atoms, 60 k-points, cell with vacuum) on 16 vCPUs (AMD EPYC).", "r²SCAN single point, 2 runs (10 atoms): 16 s (289 k-points, cell with vacuum) and 60 s (1,734 k-points) on 4 vCPUs (Intel Xeon).", "r²SCAN relaxation in a fixed cell, 4 runs (cell with vacuum): from 2.5 min (40 atoms, 44 k-points, 5 steps) to 6.4 min (80 atoms, 24 k-points, 6 steps) on 16 vCPUs, summing to 15 min.", "r²SCAN single point, 6 runs: from 33 s (10 atoms, 1,700 k-points) to 8.5 min (80 atoms, 45 k-points, cell with vacuum) on 16 vCPUs, summing to 20 min.", "Together these used 11 vCPU-hours.", "These runs were for 6 cuts of its faces together."]}}